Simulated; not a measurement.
{"formula": "NdRh2Si2", "space_group": "I4/mmm", "property": "Bader charges", "method": {"name": "r²SCAN, with Bader's analysis of the density", "program": "our DFT code", "known_error": "In our tests on ten compounds of lanthanides with 4f in the core, our DFT code's charge on the lanthanide was 0.03 to 0.08 e higher than VASP's, and no other element's differed by more."}, "notes": ["A Bader charge is not an oxidation state: in a salt it's usually smaller, and in an alloy it also counts how the atoms share the space.", "Our own script averages the atoms' charges, and gives any maximum of the density on a bond between two like atoms of a non-metal or metalloid to those atoms.", "Electrons between the atoms, as in an electride, count as an atom's unless the density has a maximum there.", "The remaining notes are on the crystal's structure and ground state.", "Nd is calculated as trivalent, with its 4f electrons held in the core, so their moment and levels are left out. Its PAW file is pslibrary's, regenerated with an added f projector that was set by agreement with VASP."], "values": {"mean_charges_e": {"Nd": 1.6, "Rh": -0.99, "Si": 0.19}, "mean_basin_volumes_Å3": {"Nd": 18.3, "Rh": 18.7, "Si": 14.5}}, "structure": {"cell": {"a": 4.089, "c": 10.144}, "sites": [["Nd", "2a", 0, 0, 0], ["Rh", "4d", 0, 0.5, 0.25], ["Si", "4e", 0, 0, 0.3741]], "relaxed_in": "r²SCAN", "starting_structure": "a measured one from the Crystallography Open Database"}, "ground_state": {"method": "r²SCAN", "program": "our DFT code", "energy_above_hull_meV_per_atom": 0, "magnetic_order_without_4f_moments": "none"}, "run_times": {"this_property": ["Our DFT code, r²SCAN single point with Bader charges (5 atoms, 1,125 k-points): 18 s on 4 vCPUs (AMD EPYC)."]}}